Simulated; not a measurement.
{"formula": "BaPtGe3", "space_group": "I4mm", "property": "shifts of the vibrations at Γ with pressure", "method": {"name": "harmonic modes at Γ, from force constants by perturbation theory in r²SCAN, in cells with 2% less and more volume, with the shape and atoms relaxed", "program": "The DFT code, with our own scripts for the modes and their slopes", "known_error": "In our only test on a metal, Sb, the slope was nearly twice the measured one, while in 14 insulators without moments, half of 62 measured slopes, all under 10 cm⁻¹ per GPa, were met within 0.4."}, "notes": ["A Grüneisen parameter is −d ln ν/d ln V, and a slope is that times the frequency over the bulk modulus, both at zero pressure and 0 K.", "In our tests, two codes' Grüneisen parameters differed by up to 0.15 for lines above 170 cm⁻¹, and mostly by up to 0.4 for those from 90 to 150, and none under 90 was compared. For a line near 90 cm⁻¹ that pressure softens fast, they were −5.9 and −4.4.", "In our tests on 20 non-magnetic metals in r²SCAN, 1.5 times the k-points along each axis changed the highest line's Grüneisen parameter by 3% or less in 18, and by 10 and 14% in the other two.", "The k-points can move a metal's low modes far: in our tests a denser mesh raised one by half in one metal, and made a large imaginary one real in another.", "The values leave out spin–orbit coupling."], "caution": "Some of these results are doubtful; see the notes after them.", "structure": {"cell": {"a": 4.588, "c": 10.292}, "sites": [["Ba", "2a", 0, 0, 0], ["Pt", "2a", 0, 0, 0.3507], ["Ge", "2a", 0, 0, 0.5993], ["Ge", "4b", 0, 0.5, 0.2453]], "relaxed_in": "r²SCAN", "starting_structure": "a measured one from the Crystallography Open Database"}, "values": {"highest_mode_slope_cm-1_per_GPa": 3.7, "highest_mode_gruneisen_parameter": 1.48, "least_gruneisen_parameter_of_modes_from_50_cm-1": 1.3, "modes": [{"frequency_cm-1": 96, "symmetry": "E", "allowed_in": "Raman and infrared", "gruneisen_parameter": 1.3, "slope_cm-1_per_GPa": 1.5, "kinetic_energy_and_motion": "Pt 44%, Ba 38%, Ge 19%"}, {"frequency_cm-1": 110, "symmetry": "A1", "allowed_in": "Raman and infrared", "gruneisen_parameter": 1.7, "slope_cm-1_per_GPa": 2.2, "kinetic_energy_and_motion": "Ba 64%, Pt 31%"}, {"frequency_cm-1": 115, "symmetry": "E", "allowed_in": "Raman and infrared", "gruneisen_parameter": 1.7, "slope_cm-1_per_GPa": 2.3, "kinetic_energy_and_motion": "Ge 70%, Ba 27%"}, {"frequency_cm-1": 148, "symmetry": "E", "allowed_in": "Raman and infrared", "gruneisen_parameter": 2.1, "slope_cm-1_per_GPa": 3.7, "kinetic_energy_and_motion": "Ge 90%"}, {"frequency_cm-1": 148, "symmetry": "B1", "allowed_in": "Raman", "gruneisen_parameter": 1.4, "slope_cm-1_per_GPa": 2.4, "kinetic_energy_and_motion": "Ge 100%"}, {"frequency_cm-1": 155, "symmetry": "A1", "allowed_in": "Raman and infrared", "gruneisen_parameter": 2.9, "slope_cm-1_per_GPa": 5.3, "kinetic_energy_and_motion": "Ge 62%, Pt 33%; stretches Pt–Ge"}, {"frequency_cm-1": 195, "symmetry": "E", "allowed_in": "Raman and infrared", "gruneisen_parameter": 1.96, "slope_cm-1_per_GPa": 4.5, "kinetic_energy_and_motion": "Ge 82%, Pt 18%; stretches Pt–Ge"}, {"frequency_cm-1": 212, "symmetry": "A1", "allowed_in": "Raman and infrared", "gruneisen_parameter": 1.48, "slope_cm-1_per_GPa": 3.7, "kinetic_energy_and_motion": "Ge 93%"}], "bulk_modulus_GPa": 84, "percent_change_of_axes_for_1_percent_of_volume": {"a": 0.33, "c": 0.33}}, "ground_state": {"method": "r²SCAN", "program": "dft", "energy_above_hull_meV_per_atom": 0, "magnetic_order": "none"}, "notes_on_the_results": {"notes": ["If it's really a metal, free electrons largely hide the infrared lines.", "A separate calculation of its harmonic spectrum, by frozen waves, found no imaginary mode at its own wavevectors."]}, "run_times": {"this_property": ["r²SCAN relaxation in a fixed cell, 2 runs (5 atoms, 864 k-points): 19 s (2 steps) and 24 s (3 steps) on 4 vCPUs (AMD EPYC).", "r²SCAN relaxation in a fixed cell, 3 runs (5 atoms, 864 k-points): from 8 s (2 steps) to 11 s (4 steps) on 16 vCPUs (AMD EPYC), summing to 29 s.", "r²SCAN DFPT Γ-point phonons with their ground state, 3 runs (5 atoms, 864 k-points): 5.2 to 5.4 min each on 16 vCPUs (AMD EPYC), summing to 16 min.", "Together these used 4.4 vCPU-hours."]}}